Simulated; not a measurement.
{"material": "amorphous SiO₂/largely crystalline HfO₂ with an oxide layer of 75% Ti and 25% Li", "family": "dipole layers between amorphous silica and largely crystalline hafnia", "design": {"dopant": "Li", "codopant": "Ti", "share": 75}, "added_cations_1e14_per_cm2": {"Li": 1.81, "Ti": 5.44}, "method": "Learned potentials made this structure. NEP89 quenched the two films, and PET-MAD relaxed them, and then, with every mass set to 25 u, melted the middle of the stack at 5000 K, held it at 3200 K for 4.5 ps, cooled it to 1400 K in 9 ps and then to 100 K, and relaxed it. r²SCAN at 500 eV (PAW, Γ point, dipole correction) then relaxed it for up to 12 steps, towards 0.12 eV/Å. Atoms tagged 0 stayed where the potentials put them, and those tagged 2 moved as one body. The undoped stacks' and crystalline oxides' values were calculated beforehand in the DFT code, with the same PAW files. A threshold shift is the vacuum step of a blank, which is the same stack with a layer of HfO₂, less this stack's.", "check_against_measurements": "This method missed its check: for six elements, differences between mean shifts were 0.32 V off, where 0.25 was allowed and predicting no change gives 0.44. That supports a large change's direction, and not its size. The other quantities are unchecked. No measured shift was compared for Li. Measured with Ti alone, in other stacks: about +0.25 V for 1 nm of its oxide (Maeng et al., Applied Physics Letters 96, 082905, 2010).", "limits": "There is no silicon channel, gate metal or fixed charge, and the layer was put at the interface by hand. The potentials have no explicit long-range electrostatics. PET-MAD's energies favour large dipoles more than r²SCAN's do, so it probably exaggerates differences between layers. The slab's free faces can set its gap. The melt's height is fixed by an assumed volume for each oxide, which the added thickness mostly repeats.", "note": "This is one small glass. Its step scatters from glass to glass by 0.6 to 1.2 V, depending on the layer, so only the mean of many is a prediction. A state's shares are as the DFT code divides it among the atoms, and another division would give other shares.", "zero_of_the_shifts": "The blank only adds HfO₂ to HfO₂, which should shift nothing, yet its vacuum step lies 0.26 ± 0.05 V from that of the stack with no layer, for an unknown cause. So the zero of these shifts is unsure by about that much, and those from the blank were mostly more negative than the measured ones.", "threshold_shift_of_all_cells_V": {"mean": -0.454, "standard_error": 0.077, "cells": 128, "mean_from_the_stack_with_no_layer": -0.189}, "r2SCAN": {"vacuum_step_hafnia_less_silica_eV": -1.846, "slab_gap_eV": 3.07, "highest_filled_state_shares": {"O": 0.94, "Si": 0.02, "Hf": 0.02, "Ti": 0.01, "Li": 0.01}, "lowest_empty_state_shares": {"O": 0.21, "Si": 0.0, "Hf": 0.04, "Ti": 0.75, "Li": 0.0}, "threshold_shift_V": -0.153, "largest_force_left_eV_per_angstrom": 0.107, "dopants": {"Li": {"effective_coordination_number": 3.36, "oxygen_bond_angstrom": 1.994, "share_of_its_oxygens_on_Si": 0.86, "share_of_its_oxygens_on_Hf": 0.29}, "Ti": {"effective_coordination_number": 4.24, "oxygen_bond_angstrom": 1.867, "share_of_its_oxygens_on_Si": 0.23, "share_of_its_oxygens_on_Hf": 0.68}}, "Si_O_Si_bridges": 45, "oxygens_on_one_Si": 7, "O_O_bonds": 0}, "HSE06_on_that_structure": {"vacuum_step_hafnia_less_silica_eV": -1.935, "slab_gap_eV": 4.394}, "structure_from_the_learned_potentials": {"cell_angstrom": [10.5, 10.5, 29.0], "elements": "O O O O Si O O Si O O O Si O O Si O O Si O O O O O O O O O O Si O Si O Si O O Si O Si O O O O Si O Si O O Si O O Si Si Si O O Si O O O O O Si Si O Si Si O Si Si Si O O O O O O O O O O O Hf Hf O Hf Hf O O O O O O O O O O O O O Hf O Hf O Hf O O O Hf O O O O Hf O O O O O Hf O Hf O Hf Hf Hf Hf Hf Hf Hf Hf O O O Hf Hf O O Hf O O O Hf O Hf O Ti O Ti Li O Ti Li Ti Ti O O O Ti O O O O O O O", "tags": "101111010100111100110011010010011000100010010101010101110000000101001001112111112221212111222121222222121211122211112212112111112122122222221112111111111111111111111", "positions_angstrom": [[0.611, 3.672, 11.991], [8.316, 8.392, 5.661], [1.012, 6.164, 14.042], [2.098, 1.147, 12.039], [1.618, 2.581, 11.329], [6.861, 5.112, 16.977], [6.318, 6.711, 5.483], [4.295, 3.581, 10.349], [1.421, 1.264, 5.737], [6.453, 1.175, 10.374], [6.534, 1.057, 6.162], [5.37, 5.598, 6.174], [4.039, 0.2, 10.586], [4.468, 5.018, 9.672], [6.548, 10.118, 13.708], [9.215, 4.857, 12.685], [9.181, 1.003, 5.803], [1.27, 0.757, 9.034], [6.147, 8.69, 13.004], [9.576, 1.92, 12.611], [0.269, 9.429, 5.937], [5.67, 9.144, 5.969], [9.555, 7.522, 12.354], [3.339, 7.332, 9.56], [2.613, 5.385, 7.778], [7.097, 6.719, 11.666], [7.86, 4.992, 8.339], [8.038, 2.604, 7.519], [5.841, 7.122, 12.661], [3.978, 0.631, 5.938], [2.709, 4.539, 6.393], [9.28, 6.286, 10.161], [3.038, 7.367, 11.195], [3.137, 3.019, 6.691], [5.168, 0.045, 8.235], [8.206, 8.943, 8.562], [1.474, 10.028, 10.035], [0.126, 0.5, 6.32], [1.202, 4.577, 5.801], [2.591, 0.856, 8.107], [4.533, 2.441, 9.21], [9.595, 8.329, 7.983], [6.825, 8.054, 6.244], [4.416, 6.919, 11.947], [2.78, 1.459, 6.606], [5.238, 3.18, 11.603], [8.992, 4.563, 5.999], [8.514, 7.361, 11.101], [10.44, 6.802, 6.009], [7.623, 3.137, 12.01], [10.389, 5.257, 6.482], [2.593, 10.318, 11.207], [3.793, 6.082, 8.618], [5.695, 10.033, 15.109], [9.299, 3.707, 10.215], [6.442, 2.09, 11.738], [3.939, 5.173, 5.506], [8.042, 10.459, 7.996], [7.034, 8.044, 7.873], [0.086, 0.824, 7.932], [4.993, 6.322, 7.575], [9.786, 8.22, 6.368], [7.77, 4.099, 6.989], [8.202, 8.692, 10.179], [9.235, 4.966, 9.208], [5.046, 0.938, 9.564], [6.305, 4.276, 6.331], [5.329, 0.082, 6.612], [9.343, 3.392, 11.873], [7.97, 1.132, 6.884], [10.423, 5.112, 8.116], [2.75, 8.852, 11.854], [7.082, 3.684, 19.233], [10.082, 3.656, 19.964], [5.734, 7.142, 23.463], [0.783, 1.084, 14.73], [4.59, 3.561, 19.763], [8.564, 2.855, 15.509], [1.755, 1.117, 17.464], [9.591, 7.232, 15.747], [8.496, 1.891, 21.701], [1.776, 8.888, 23.089], [4.363, 0.139, 21.99], [4.643, 0.103, 19.857], [9.61, 3.641, 21.99], [5.956, 5.356, 19.4], [5.775, 5.386, 21.507], [2.035, 9.076, 18.085], [1.819, 6.955, 19.531], [4.584, 7.321, 19.858], [8.176, 7.137, 23.516], [2.924, 0.139, 23.514], [3.247, 5.389, 21.702], [2.85, 3.541, 11.008], [0.483, 7.141, 23.461], [9.569, 0.081, 16.269], [5.734, 3.638, 23.465], [0.526, 8.887, 21.504], [2.924, 3.638, 23.517], [1.776, 5.388, 23.089], [8.175, 0.138, 23.514], [7.028, 8.888, 23.091], [1.775, 3.729, 18.64], [1.776, 1.886, 23.09], [7.131, 1.68, 17.654], [0.524, 5.389, 21.503], [4.537, 9.064, 17.88], [3.262, 7.308, 18.128], [7.034, 7.051, 19.059], [3.247, 1.89, 21.701], [8.498, 8.888, 21.7], [8.496, 5.39, 21.699], [0.518, 8.682, 19.436], [4.312, 1.745, 17.973], [1.364, 8.863, 15.423], [2.071, 0.478, 19.867], [8.175, 3.64, 23.517], [5.774, 1.881, 21.508], [8.358, 7.091, 17.384], [0.524, 1.88, 21.505], [9.296, 1.345, 14.464], [9.839, 7.039, 19.904], [7.027, 1.887, 23.092], [3.605, 3.631, 17.843], [5.979, 8.931, 19.42], [0.42, 5.38, 19.28], [0.65, 1.978, 19.32], [8.223, 3.459, 17.382], [4.361, 3.64, 21.994], [5.938, 1.829, 19.329], [2.924, 7.138, 23.515], [5.775, 8.886, 21.507], [7.181, 0.125, 19.702], [9.613, 0.14, 21.988], [7.027, 5.388, 23.092], [3.247, 8.889, 21.7], [0.484, 3.641, 23.459], [4.362, 7.141, 21.991], [5.734, 0.14, 23.463], [0.483, 0.139, 23.461], [9.982, 0.118, 19.731], [8.57, 0.173, 18.136], [9.392, 5.291, 17.856], [9.613, 7.139, 21.988], [6.926, 7.407, 15.899], [0.878, 7.122, 15.608], [8.142, 10.16, 14.002], [3.122, 0.165, 18.515], [8.973, 8.325, 14.148], [1.709, 6.354, 17.048], [0.272, 5.932, 12.464], [7.309, 4.875, 12.811], [0.892, 0.025, 16.112], [5.482, 5.693, 15.753], [9.609, 2.045, 18.045], [5.91, 6.011, 13.883], [4.331, 5.492, 18.201], [5.721, 8.708, 16.32], [1.022, 2.085, 9.905], [6.188, 1.007, 12.944], [4.37, 4.278, 16.0], [1.753, 6.424, 11.451], [7.062, 9.209, 17.585], [4.429, 7.204, 16.191], [9.523, 8.693, 18.071]]}, "structure_after_r2SCAN": {"cell_angstrom": [10.5, 10.5, 29.0], "elements": "O O O O Si O O Si O O O Si O O Si O O Si O O O O O O O O O O Si O Si O Si O O Si O Si O O O O Si O Si O O Si O O Si Si Si O O Si O O O O O Si Si O Si Si O Si Si Si O O O O O O O O O O O Hf Hf O Hf Hf O O O O O O O O O O O O O Hf O Hf O Hf O O O Hf O O O O Hf O O O O O Hf O Hf O Hf Hf Hf Hf Hf Hf Hf Hf O O O Hf Hf O O Hf O O O Hf O Hf O Ti O Ti Li O Ti Li Ti Ti O O O Ti O O O O O O O", "tags": "101111010100111100110011010010011000100010010101010101110000000101001001112111112221212111222121222222121211122211112212112111112122122222221112111111111111111111111", "positions_angstrom": [[0.619, 3.654, 12.018], [8.316, 8.392, 5.661], [1.08, 6.23, 13.977], [2.111, 1.124, 12.032], [1.625, 2.566, 11.346], [6.993, 5.234, 16.928], [6.318, 6.711, 5.483], [4.268, 3.586, 10.354], [1.421, 1.264, 5.737], [6.45, 1.222, 10.315], [6.534, 1.057, 6.162], [5.37, 5.598, 6.174], [4.052, 0.162, 10.584], [4.445, 5.024, 9.683], [6.597, 10.175, 13.61], [9.232, 4.875, 12.656], [9.181, 1.003, 5.803], [1.27, 0.757, 9.034], [6.197, 8.756, 12.885], [9.546, 1.895, 12.494], [0.269, 9.429, 5.937], [5.67, 9.144, 5.969], [9.558, 7.539, 12.333], [3.349, 7.352, 9.54], [2.613, 5.385, 7.778], [7.104, 6.732, 11.592], [7.86, 4.992, 8.339], [8.038, 2.604, 7.519], [5.87, 7.183, 12.583], [3.978, 0.631, 5.938], [2.709, 4.539, 6.393], [9.292, 6.289, 10.15], [3.039, 7.373, 11.165], [3.137, 3.019, 6.691], [5.168, 0.045, 8.235], [8.206, 8.943, 8.562], [1.473, 10.018, 10.024], [0.126, 0.5, 6.32], [1.202, 4.577, 5.801], [2.591, 0.856, 8.107], [4.468, 2.434, 9.225], [9.595, 8.329, 7.983], [6.825, 8.054, 6.244], [4.426, 6.953, 11.923], [2.78, 1.459, 6.606], [5.253, 3.219, 11.581], [8.992, 4.563, 5.999], [8.533, 7.375, 11.07], [10.44, 6.802, 6.009], [7.638, 3.193, 11.94], [10.389, 5.257, 6.482], [2.594, 10.3, 11.193], [3.793, 6.082, 8.618], [5.706, 10.11, 14.983], [9.35, 3.708, 10.191], [6.464, 2.144, 11.668], [3.939, 5.173, 5.506], [8.042, 10.459, 7.996], [7.034, 8.044, 7.873], [0.086, 0.824, 7.932], [4.993, 6.322, 7.575], [9.786, 8.22, 6.368], [7.77, 4.099, 6.989], [8.216, 8.715, 10.177], [9.235, 4.966, 9.208], [5.025, 0.942, 9.555], [6.305, 4.276, 6.331], [5.329, 0.082, 6.612], [9.363, 3.409, 11.837], [7.97, 1.132, 6.884], [10.423, 5.112, 8.116], [2.729, 8.838, 11.853], [7.32, 3.825, 19.122], [10.31, 3.829, 19.796], [5.991, 7.313, 23.303], [0.874, 1.326, 14.556], [4.824, 3.721, 19.599], [8.697, 2.985, 15.371], [1.98, 1.282, 17.271], [9.792, 7.473, 15.633], [8.754, 2.061, 21.54], [2.034, 9.058, 22.929], [4.62, 0.31, 21.83], [4.882, 0.263, 19.699], [9.867, 3.811, 21.83], [6.181, 5.504, 19.21], [6.032, 5.556, 21.347], [2.275, 9.248, 17.997], [2.037, 7.108, 19.392], [4.821, 7.479, 19.703], [8.433, 7.307, 23.355], [3.181, 0.309, 23.353], [3.505, 5.56, 21.541], [2.85, 3.54, 11.059], [0.74, 7.311, 23.301], [9.786, 0.218, 16.128], [5.991, 3.809, 23.304], [0.783, 9.057, 21.344], [3.181, 3.809, 23.357], [2.033, 5.559, 22.929], [8.432, 0.308, 23.353], [7.286, 9.058, 22.93], [1.973, 3.898, 18.451], [2.034, 2.057, 22.929], [7.347, 1.835, 17.514], [0.782, 5.56, 21.343], [4.755, 9.206, 17.747], [3.474, 7.469, 18.002], [7.257, 7.22, 18.92], [3.504, 2.06, 21.54], [8.756, 9.058, 21.54], [8.753, 5.56, 21.539], [0.736, 8.839, 19.285], [4.544, 1.9, 17.816], [1.6, 9.07, 15.272], [2.34, 0.731, 19.7], [8.432, 3.81, 23.356], [6.032, 2.051, 21.347], [8.575, 7.265, 17.25], [0.781, 2.05, 21.345], [9.357, 1.423, 14.378], [10.062, 7.192, 19.744], [7.284, 2.057, 22.931], [3.806, 3.772, 17.69], [6.218, 9.093, 19.266], [0.637, 5.546, 19.102], [0.871, 2.161, 19.149], [8.425, 3.616, 17.244], [4.619, 3.81, 21.833], [6.173, 1.993, 19.18], [3.181, 7.309, 23.354], [6.032, 9.057, 21.346], [7.427, 0.283, 19.567], [9.87, 0.31, 21.828], [7.284, 5.559, 22.931], [3.504, 9.059, 21.54], [0.741, 3.811, 23.299], [4.619, 7.311, 21.83], [5.992, 0.31, 23.302], [0.74, 0.309, 23.301], [10.242, 0.294, 19.566], [8.796, 0.335, 17.999], [9.587, 5.458, 17.685], [9.87, 7.31, 21.828], [7.125, 7.521, 15.78], [1.07, 7.331, 15.455], [8.176, 10.216, 13.972], [3.36, 0.342, 18.355], [8.973, 8.37, 14.072], [1.868, 6.581, 16.912], [0.285, 5.955, 12.43], [7.324, 4.932, 12.712], [1.112, 0.252, 15.903], [5.623, 5.803, 15.675], [9.828, 2.21, 17.879], [5.996, 6.102, 13.821], [4.516, 5.639, 18.057], [5.904, 8.816, 16.202], [1.046, 2.083, 9.914], [6.23, 1.058, 12.865], [4.519, 4.391, 15.857], [1.761, 6.415, 11.394], [7.269, 9.386, 17.425], [4.602, 7.339, 16.074], [9.717, 8.866, 17.958]]}, "run_times": ["melt and quench of 2 cells with the learned potential PET-MAD, 64 runs (165 atoms): 2,270 to 5,485 s each on 4 vCPUs (AMD EPYC, Intel Xeon).", "r²SCAN relaxation, 128 runs (165 atoms): 124 to 843 s each on 16 vCPUs (AMD EPYC, Intel Xeon).", "HSE06 single point, 4 runs (165 atoms): 485 to 1,230 s each on 16 vCPUs (AMD EPYC, Intel Xeon)."]}